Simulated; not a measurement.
{"formula": "VMo5B4", "space_group": "P4/m", "property": "Bader charges", "method": {"name": "r²SCAN, with Bader's analysis of the density", "program": "our DFT code", "known_error": "In our tests on over 100 crystals, our DFT code's and VASP's mean charges of an element differed by 0.01 e in the median, and by about 0.3 e at most, in perchlorates, where our DFT code's match a calculation with all the electrons."}, "notes": ["Sites are numbered by element in the order of the structure's list, and are given only where an element's atoms differ by 0.05 e or more.", "A Bader charge is not an oxidation state: in a salt it's usually smaller, and in an alloy it also counts how the atoms share the space.", "Our own script averages the atoms' charges, and gives any maximum of the density on a bond between two like atoms of a non-metal or metalloid to those atoms.", "Electrons between the atoms, as in an electride, count as an atom's unless the density has a maximum there."], "values": {"mean_charges_e": {"V": 0.94, "Mo": 0.59, "B": -0.97}, "charges_of_unlike_sites_e": {"Mo1": 0.41, "Mo2": 0.64}, "mean_basin_volumes_Å3": {"V": 9.3, "Mo": 13.0, "B": 9.1}}, "structure": {"cell": {"a": 5.945, "c": 3.133}, "sites": [["V", "1a", 0, 0, 0], ["Mo", "1c", 0.5, 0.5, 0], ["Mo", "4k", 0.1717, 0.3199, 0.5], ["B", "4j", 0.112, 0.6138, 0]], "relaxed_in": "r²SCAN", "starting_structure": "a calculated one, made by putting other elements into a structure from the Materials Project or the Crystallography Open Database and relaxing it with the learned potential PET-OMat"}, "ground_state": {"method": "r²SCAN", "program": "our DFT code", "energy_above_hull_meV_per_atom": 13, "magnetic_order": "none"}, "run_times": {"this_property": ["Our DFT code, r²SCAN single point with Bader charges (10 atoms, 784 k-points): 32 s on 4 vCPUs (AMD EPYC)."]}}